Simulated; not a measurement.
{"formula": "WMoB2", "space_group": "Pmc2_1", "property": "Bader charges", "method": {"name": "r²SCAN, with Bader's analysis of the density", "program": "our DFT code", "known_error": "In our tests on over 100 crystals, our DFT code's and VASP's mean charges of an element differed by 0.01 e in the median, and by about 0.3 e at most, in perchlorates, where our DFT code's match a calculation with all the electrons."}, "notes": ["A Bader charge is not an oxidation state: in a salt it's usually smaller, and in an alloy it also counts how the atoms share the space.", "Our own script averages the atoms' charges, and gives any maximum of the density on a bond between two like atoms of a non-metal or metalloid to those atoms.", "Electrons between the atoms, as in an electride, count as an atom's unless the density has a maximum there.", "The values leave out spin–orbit coupling."], "structure": {"cell": {"a": 3.071, "b": 4.514, "c": 5.976}, "sites": [["W", "2a", 0, 0.1359, 0], ["Mo", "2b", 0.5, 0.3614, 0.3578], ["B", "2a", 0, 0.3514, 0.6462], ["B", "2b", 0.5, 0.1493, 0.7129]], "relaxed_in": "r²SCAN", "starting_structure": "a calculated one from the Alexandria database"}, "values": {"mean_charges_e": {"W": 0.83, "Mo": 0.76, "B": -0.8}, "mean_basin_volumes_Å3": {"W": 13.0, "Mo": 12.3, "B": 8.0}}, "ground_state": {"method": "r²SCAN", "program": "our DFT code", "energy_above_hull_meV_per_atom": 37, "magnetic_order": "none"}, "notes_on_the_results": {"notes": ["The remaining notes are on the crystal's structure and ground state.", "The crystal lies 37 meV per atom above another structure of this formula, one from OQMD in space group I4_1md."]}, "run_times": {"this_property": ["Our DFT code, r²SCAN single point with Bader charges (8 atoms, 1,056 k-points): 65 s on 4 vCPUs (Intel Xeon)."]}}